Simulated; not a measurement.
{"material": "amorphous La₂Hf₂O₇", "defect": "Y in place of La", "method": "These results are calculated by density functional theory, in the hybrid HSE06 unless a key names another functional. The film is modelled by 6 periodic cells, with no surface, which were chosen from 8 for a low energy and a wide gap. First the learned potential PET-MAD-S 1.6 quenched them from the melt at about 80 K/ps, with springs to keep hot anions from pairing. r²SCAN then aged each by keeping whichever of over 100 local disturbances lowered it, and r²SCAN+rVV10 relaxed it to zero stress. Plain r²SCAN then relaxed its atoms once more. Each site is a random La atom of a cell. The film only relaxes about the defect, and isn't melted or annealed with it, so an impurity that was there during growth may be bonded otherwise. Our plane-wave PAW DFT code relaxed each charge at fixed volume and spin, first in r²SCAN (500 eV) from distorted starts and from the neighbouring charges' structures, and then in HSE06 (450 eV) from the best of those, at Γ. Spin–orbit coupling and zero-point motion are left out. Charged cells have Kumagai and Oba's correction, and vertical levels that of Gake et al., both in our own code, with the film's dielectric constants from perturbation theory in r²SCAN, at Γ in one to three of its cells.", "known_error": "In our tests, mostly on vacancies, H and main-group guests in oxides and nitrides, a site's thermodynamic level in HSE06 moved by 0.05 eV in VASP at the same structures (root mean square), by 0.2 in a cell four times as large, and by 0.2 with 60% more starts, which moved a mean of six sites by 0.1. Most hardly moved, and a few by 1 eV or more. Those starts moved HSE06's vertical levels by 0.4 eV, and formation energies in both HSE06 and r²SCAN by 0.2, apart from two sites in Si₃N₄. Where we compared them, HSE06's gaps of such cells lay from about 1.5 eV under measured ones (SiO₂ and AlN) to about 1 over (Nb₂O₅), so whether a level near an edge is in a real film's gap isn't settled.", "check_against_measurements": "In HSE06, eleven vertical levels in amorphous oxides were 0.9 eV from measured absorption, photoemission and detrapping energies (root mean square), which misses our bar of 0.6, though an absorption also has the attraction that these leave out. The error in a change was 1.2 eV, against 2.1 for predicting none. HSE06's thermodynamic levels in two silicate glasses failed against redox potentials in melts: under 80% of pairs were in order, and changes were worse than predicting none. A melt compensates each charge and these cells don't, and the errors follow the defect's charge, by about 1 eV for each unit.", "definitions": "A level is the Fermi level at which two relaxed charges are equal in energy, whatever barrier lies between them. A vertical level keeps the atoms of its first charge, and has no attraction between electron and hole. Each method's edges are its own highest filled and lowest empty levels of the same cell with nothing added. They can be tail states, and they and the film's own traps can lie on the miscoordinated atoms that a fast quench leaves. U is the level at which a charge gains an electron less that at which it loses one. It is given only at sites where every carrier is on or beside the defect, and the spin on the Y changes in both steps with no bond between anions made or broken, so its mean needn't be the difference of the mean levels. A carrier counts as spread if under about half of it lies in a sphere of 15 atoms' volume. So small a cell can't hold a shallow, hydrogen-like state. A state with no unpaired electron is spin-restricted. Each method has its own state of each charge, which is the lowest that it found, except that one with a spread carrier has to be 0.7 eV lower to count, and one with a carrier trapped elsewhere 0.5 eV. Charges that weren't tried can be lower, as the film itself can trap further carriers. A bond is any contact within 0.45 Å of the covalent radii's sum that no third atom bridges at over 80°. Formation energies have the Fermi level at the method's own valence edge, and exchange atoms with hcp Y and double hcp La. They leave out what the glass itself gained, where undoing the defect shows a gain. If the Y held all the change, its formal valence would be the charge plus 3. An atom's spin or share is that in its Voronoi cell.", "charges_tried": ["+1", "0", "−1"], "site": "1 of 6", "place_angstrom": [3.11, 9.66, 3.96], "bonds_of_the_La_that_was_there_in_r2scan": "O at 2.31, O at 2.32, O at 2.53, O at 2.61, O at 2.63, O at 2.80, O at 2.81 Å", "the_host_cells_atoms_by_number_of_bonds_in_r2scan": {"Hf": {"6": 19, "7": 1}, "La": {"5": 1, "6": 3, "7": 10, "8": 6}, "O": {"3": 19, "4": 50, "5": 1}}, "structure_before_relaxing_made_from_the_r2scan_host": {"lattice_angstrom": [[11.608, 0.095, 0.041], [0.098, 11.899, -0.053], [0.039, -0.054, 11.783]], "positions_angstrom": {"Hf1": [2.3, 10.76, 7.06], "Hf2": [0.79, 4.84, 4.9], "Hf3": [5.36, 8.16, 6.42], "Hf4": [9.33, 5.96, 0.59], "Hf5": [12.0, 3.34, 2.04], "Hf6": [7.18, 4.64, 6.72], "Hf7": [10.53, 9.94, 8.45], "Hf8": [11.01, 7.3, 10.28], "Hf9": [6.46, 11.43, 2.83], "Hf10": [2.31, 1.45, 9.1], "Hf11": [8.48, 4.21, 9.74], "Hf12": [7.86, 10.2, 6.38], "Hf13": [11.11, 9.93, 4.59], "Hf14": [5.86, 2.86, 3.51], "Hf15": [9.37, 4.67, 3.54], "Hf16": [5.29, 5.91, 8.94], "Hf17": [5.64, 5.4, 0.43], "Hf18": [10.75, 1.04, 11.01], "Hf19": [11.95, 11.83, 1.99], "Hf20": [5.27, 2.53, 9.49], "La21": [11.95, 7.47, 2.62], "La22": [5.07, 8.8, 0.74], "La23": [3.27, 1.43, 1.13], "La24": [8.85, 1.22, 4.67], "La25": [11.21, 3.37, 7.79], "La26": [3.75, 5.93, 3.11], "La27": [5.24, 10.35, 9.31], "La28": [2.32, 4.95, -1.04], "La29": [9.91, 7.21, 6.02], "La30": [0.83, 1.23, 5.16], "La31": [8.38, 0.95, 8.76], "La32": [7.75, 7.97, 9.56], "La33": [5.32, 0.71, 6.45], "La34": [3.8, 4.11, 6.44], "La35": [8.78, 10.27, 12.15], "La36": [7.78, 2.22, 0.89], "La37": [1.71, 7.23, 7.32], "La38": [1.63, 10.26, 10.71], "La39": [7.38, 8.02, 3.5], "O40": [5.92, 3.92, 1.78], "O41": [-0.69, 1.63, 12.9], "O42": [8.58, 3.53, 7.79], "O43": [11.54, 5.56, 6.75], "O44": [3.67, 5.67, 0.75], "O45": [4.19, 15.46, 3.96], "O46": [1.38, 4.94, 2.91], "O47": [5.87, 10.18, 6.88], "O48": [4.84, 4.4, 10.46], "O49": [3.82, 1.71, 10.62], "O50": [5.62, 1.35, 1.9], "O51": [7.48, 5.73, 8.66], "O52": [8.1, 0.23, 2.09], "O53": [2.48, 5.85, 5.37], "O54": [5.7, 3.97, 8.1], "O55": [7.17, 2.68, 10.26], "O56": [1.06, -1.17, 5.42], "O57": [7.46, 10.51, 4.42], "O58": [8.72, 0.52, 11.18], "O59": [1.48, 3.27, 9.17], "O60": [9.97, 2.69, 9.98], "O61": [3.13, 11.29, 8.85], "O62": [11.04, 11.21, 0.35], "O63": [1.2, 12.61, 10.5], "O64": [1.77, 3.29, 0.6], "O65": [10.79, 6.0, 4.16], "O66": [0.92, 9.56, 8.04], "O67": [3.4, 5.74, 8.36], "O68": [8.04, 3.09, 3.33], "O69": [9.97, 9.96, 6.36], "O70": [3.36, 8.91, 6.64], "O71": [5.82, 6.83, 1.88], "O72": [8.41, 5.35, 5.27], "O73": [10.23, 4.37, 1.59], "O74": [0.47, -2.08, 2.81], "O75": [10.11, 7.82, 8.42], "O76": [3.9, 2.15, 7.91], "O77": [10.5, -0.09, 9.21], "O78": [8.98, 7.74, 11.55], "O79": [10.99, 9.3, 10.36], "O80": [1.21, 6.81, 9.69], "O81": [12.95, 1.63, 2.8], "O82": [5.53, 7.96, 8.49], "O83": [10.8, 11.91, 3.81], "O84": [3.54, 11.6, 5.65], "O85": [11.29, 6.77, 0.47], "O86": [1.33, 0.75, 7.48], "O87": [7.07, 9.62, 1.88], "O88": [7.77, 0.34, 6.58], "O89": [7.76, 4.86, -0.12], "O90": [0.42, 8.12, 5.25], "O91": [6.01, 0.71, 8.83], "O92": [3.73, 9.47, 10.88], "O93": [9.95, 5.5, 10.23], "O94": [1.49, 3.3, 5.99], "O95": [6.71, 9.75, -0.85], "O96": [11.01, 3.4, 4.01], "O97": [6.22, 1.01, 4.32], "O98": [8.61, 6.21, 2.43], "O99": [5.6, 6.07, 6.63], "O100": [8.39, 10.16, 8.48], "O101": [2.1, 11.41, 1.05], "O102": [6.24, 3.32, 5.58], "O103": [7.49, 8.18, 6.09], "O104": [-1.85, 8.52, 3.77], "O105": [2.62, 7.84, 2.62], "O106": [5.87, 6.81, 10.77], "O107": [10.42, 1.79, 6.3], "O108": [4.63, 10.61, 2.49], "O109": [5.01, 8.07, 4.44], "Y110": [3.11, 9.66, 3.96]}}, "gap_in_hse06_ev": 5.25, "gap_in_r2scan_ev": 4.15, "levels": [{"charges": "+1/0", "above_valence_edge_in_hse06_ev": 0.63, "below_conduction_edge_in_hse06_ev": 4.62, "above_valence_edge_in_r2scan_ev": 0.25, "notes_on_hse06": ["Here the spin changes on the atoms beside the Y, and hardly on the Y itself."]}, {"charges": "0/−1", "above_valence_edge_in_hse06_ev": 4.75, "below_conduction_edge_in_hse06_ev": 0.5, "above_valence_edge_in_r2scan_ev": 3.94, "notes_on_hse06": ["Here a carrier lies mainly on the film's atoms beyond the defect's first neighbours at charge −1, in a trap that the film has anyway or that the defect made."]}], "vertical_levels": [{"from_charge": "+1", "to_charge": "0", "above_valence_edge_in_hse06_ev": 2.06, "below_conduction_edge_in_hse06_ev": 3.18}], "states_in_hse06": [{"charge": "+1", "unpaired_electrons": 1, "carriers": "on or beside the defect", "lowest_of_the_charges_tried_at_fermi_levels": "below 0.63 eV", "formation_energy_in_r2scan_ev": -0.05, "correction_included_in_hse06_ev": -0.02, "bonds_of_the_added_Y": "O at 2.17, O at 2.25, O at 2.31, O at 2.40, O at 2.43, O at 2.46 Å", "atoms_with_most_spin": [{"atom": "O108", "spin": 0.84, "from_the_added_atom_angstrom": 2.3, "bonds": "Hf at 2.17, Y at 2.31, La at 2.73 Å"}], "other_minima": [{"uncorrected_energy_over_this_in_hse06_ev": -0.27, "unpaired_electrons": 1, "carriers": "some trapped elsewhere in the film"}, {"uncorrected_energy_over_this_in_hse06_ev": 0.15, "unpaired_electrons": 1}], "unpaired_electrons_tried_in_either_method": [1], "starts": {"HSE06": 3, "r²SCAN": 10}, "largest_force_ev_per_angstrom": 0.018, "relaxed_positions_of_atoms_that_moved_over_0.15_angstrom": {"Hf17": [5.62, 5.25, 0.44], "La22": [5.17, 8.62, 0.64], "La23": [3.09, 1.49, 1.06], "La24": [8.88, 1.35, 4.76], "La36": [8.15, 2.41, 0.86], "O40": [5.99, 3.55, 1.53], "O45": [4.28, 15.63, 3.91], "O50": [5.04, 1.14, 2.33], "O52": [7.87, 0.33, 2.0], "O56": [1.21, -1.24, 5.25], "O64": [1.6, 3.32, 0.53], "O71": [5.8, 6.64, 1.93], "O73": [10.06, 4.33, 1.57], "O74": [0.12, -2.12, 2.7], "O79": [11.18, 9.3, 10.33], "O84": [3.7, 11.41, 5.62], "O97": [6.43, 1.06, 4.39], "O104": [-1.95, 8.52, 3.96], "O105": [2.51, 7.91, 2.86], "O108": [4.59, 10.35, 2.66], "Y110": [3.19, 9.44, 4.25]}}, {"charge": "0", "unpaired_electrons": 0, "lowest_of_the_charges_tried_at_fermi_levels": "above 0.63 eV and below 4.75 eV", "formation_energy_in_r2scan_ev": 0.2, "bonds_of_the_added_Y": "O at 2.17, O at 2.21, O at 2.26, O at 2.40, O at 2.53, O at 2.58 Å", "unpaired_electrons_tried_in_either_method": [0], "starts": {"HSE06": 2, "r²SCAN": 8}, "largest_force_ev_per_angstrom": 0.031, "relaxed_positions_of_atoms_that_moved_over_0.15_angstrom": {"O56": [1.22, -1.24, 5.21], "O74": [0.16, -2.13, 2.67], "O84": [3.69, 11.42, 5.6], "O104": [-1.91, 8.5, 3.92], "O105": [2.6, 7.95, 2.83], "Y110": [3.36, 9.58, 4.11]}}, {"charge": "−1", "unpaired_electrons": 1, "carriers": "some trapped elsewhere in the film", "lowest_of_the_charges_tried_at_fermi_levels": "above 4.75 eV", "formation_energy_in_r2scan_ev": 4.14, "correction_included_in_hse06_ev": 0.13, "bonds_of_the_added_Y": "O at 2.16, O at 2.20, O at 2.27, O at 2.41, O at 2.51, O at 2.55 Å", "atoms_with_most_spin": [{"atom": "La36", "spin": 0.2, "from_the_added_atom_angstrom": 7.1, "bonds": "O at 2.33, O at 2.41, O at 2.49, O at 2.57, O at 2.64, O at 2.76, O at 2.85 Å"}, {"atom": "O50", "spin": 0.11, "from_the_added_atom_angstrom": 4.7, "bonds": "Hf at 2.12, Hf at 2.21, La at 2.38, La at 2.64 Å"}], "unpaired_electrons_tried_in_either_method": [1], "starts": {"HSE06": 2, "r²SCAN": 9}, "largest_force_ev_per_angstrom": 0.03, "relaxed_positions_of_atoms_that_moved_over_0.15_angstrom": {"La36": [7.47, 2.16, 0.79], "O45": [4.24, 15.64, 4.03], "O49": [3.63, 1.89, 10.52], "O50": [5.35, 1.37, 2.14], "O52": [7.93, 0.25, 2.05], "O56": [1.22, -1.24, 5.21], "O74": [0.2, -2.13, 2.67], "O79": [11.13, 9.29, 10.31], "O84": [3.7, 11.42, 5.6], "O86": [1.36, 0.67, 7.33], "O105": [2.59, 7.93, 2.84], "O108": [4.57, 10.49, 2.63], "Y110": [3.33, 9.55, 4.13]}}]}